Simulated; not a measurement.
{"formula": "MnTcO4Br", "space_group": "C2/m", "property": "magnetic ground state among collinear orders", "method": {"name": "r²SCAN+U (U = 1.7 eV on Mn)", "program": "dft", "known_error": "On oxides and halides with a U in our tests, it told rightly whether a magnet has a net moment or is an antiferromagnet in 158 of 184, missed measured ordered moments by 0.3 μB on average, and gave an order to 10 of 11 that really have none. Its competing phases and elements may have used any of our builds. Put on one zero, their energies agreed within 0.13 meV per atom in nine of ten, but about one magnetic run in fifty ended in another state."}, "notes": ["The moments are spins alone, and a site's is that within a sphere whose radius is about 0.4 of its atom's shortest bond.", "In our tests on oxides of divalent Mn or Ni, the gap in r²SCAN with a U was mostly too narrow, by up to 1.8 eV."], "caution": "Some of these results are doubtful; see the notes after them.", "structure": {"cell": {"a": 9.283, "b": 7.049, "c": 9.624, "beta": 119.86}, "sites": [["Mn", "4i", 0.1695, 0, 0.2086], ["Tc", "4i", 0.3662, 0, 0.663], ["O", "4i", 0.2221, 0, 0.4621], ["O", "4i", 0.4379, 0, 0.3145], ["O", "8j", 0.162, 0.3027, 0.2495], ["Br", "4i", 0.1519, 0, 0.9304]], "relaxed_in": "r²SCAN+U (U = 1.7 eV on Mn)", "starting_structure": "a calculated one from the Alexandria database"}, "values": {"magnetic_order": "antiferromagnetic", "kind_of_order_is_decided_in_this_method": true, "net_moment_μB_per_formula_unit": 0.0, "site_moments_μB": {"Mn": [4.21, -4.21]}, "list_of_orders": [{"order": "the ground state's order (spins opposed in all of the Mn–Mn pairs at 3.67 Å, half at 5.83 Å and all at 5.90 Å)", "energy_meV_per_magnetic_atom": -8.0}, {"order": "spins opposed in all of the Mn–Mn pairs at 3.67 Å, all at 5.83 Å and none at 5.90 Å", "energy_meV_per_magnetic_atom": -7.8}, {"order": "spins opposed in none of the Mn–Mn pairs at 3.67 Å, half at 5.83 Å and all at 5.90 Å", "energy_meV_per_magnetic_atom": -7.3}, {"order": "spins opposed in all of the Mn–Mn pairs at 3.67 Å, none at 5.83 Å and all at 5.90 Å", "energy_meV_per_magnetic_atom": -7.3}, {"order": "parallel spins", "energy_meV_per_magnetic_atom": 0}]}, "ground_state": {"method": "r²SCAN+U", "program": "dft", "energy_above_hull_meV_per_atom": 12}, "notes_on_the_results": {"notes": ["By their coarse meshes of k-points, the list's energies can be several meV off.", "Spins are opposed in all of the Mn–Mn pairs at 3.67 Å. The spins form (111) layers 1.0 to 3.0 Å apart, two up and two down.", "This is the lowest state found from 12 collinear starts. The list's distances and energies, per Mn, are from rougher runs with fewer k-points, on the structure relaxed from parallel spins. With the full k-points, and relaxed only where that promised a gain, this state lies 7.9 meV per Mn below parallel spins. Relaxing this order promised next to no gain, so its structure is the one to which the parallel start relaxed. The list leaves out further states, from −7.2 up."]}}